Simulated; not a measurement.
{"formula": "ScNiPtIn", "space_group": "F-43m", "property": "plasma frequency and Fermi velocity", "method": {"name": "r²SCAN", "program": "The DFT code and BoltzTraP2 26.3.1", "known_error": "In our tests on 28 metals, its plasma frequencies missed the measured ones by 13% in the median and were mostly too high, most of all in the magnets Fe and FeSn, at 1.7 and 2.6 times the measured."}, "notes": ["BoltzTraP2 interpolated the bands from 396 irreducible k-points. The sums over the Fermi surface are at 300 K, without spin–orbit coupling, averaged over magnetic domains. The plasma frequency is Drude's, unscreened. All electrons are taken to have one mean free path λ, which isn't calculated. Correlations that make electrons heavier are left out.", "These are the figures of the magnetic order that is given, and can change much with that order."], "caution": "The crystal's structure or ground state is in some doubt; see the notes after the results.", "values": {"plasma_frequency_eV": 4.21, "rms_fermi_velocity_1e5_m_per_s": 4.87, "resistivity_times_mean_free_path_1e-16_ohm_m2": 14.4}, "structure": {"cell": {"a": 6.405}, "sites": [["Sc", "4a", 0, 0, 0], ["Ni", "4c", 0.25, 0.25, 0.25], ["Pt", "4d", 0.75, 0.75, 0.75], ["In", "4b", 0.5, 0.5, 0.5]], "relaxed_in": "r²SCAN", "starting_structure": "a calculated one from the Open Quantum Materials Database"}, "ground_state": {"method": "r²SCAN", "program": "dft", "energy_above_hull_meV_per_atom": 45, "magnetic_order": "antiferromagnetic", "kind_of_order_is_decided_in_this_method": false}, "notes_on_the_results": {"notes": ["On their own k-mesh, these sums have 0.47 states per eV and atom at the Fermi level.", "The remaining notes are on the crystal's structure and ground state.", "The magnetic order is undecided, since the lowest states are too close to rank with confidence. Only some starts reach its moments, and DFT often gives such a metal moments that the real one lacks, so this one's may not be real."]}, "run_times": {"this_property": ["r²SCAN single point with band energies, 5 runs (8 atoms, 1,728 k-points, spin-polarised): from 24 s (bands at 58 k-points) to 45 s (bands at 320 k-points) on 16 vCPUs (AMD EPYC), summing to 3.0 min.", "BoltzTraP2, band interpolation and Boltzmann transport, 3 runs (8 atoms, 10 bands): from 9 s (58 irreducible k-points) to 12 s (169 irreducible k-points) on 4 vCPUs (AMD EPYC), summing to 32 s.", "Together these used 49 vCPU-minutes."]}}